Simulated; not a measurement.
{"formula": "Y2Ge2O7", "space_group": "Fd-3m", "property": "point defect", "of": {"defect": "Sb on Ge's site"}, "method": {"name": "HSE06 supercell at one k-point, with the atoms held where r²SCAN left them after a search in PBEsol, and corrected for its size", "program": "VASP 6.6.1, with our DFT code for the band gap and the permittivities, and pydefect 0.10.1 for the correction", "known_error": "Twenty donors' levels were 0.13 eV from measured ones on average, but the eight deeper than 0.1 eV were 0.3 off and the worst 1.2."}, "notes": ["Charges from +1 to −1 were calculated, in a supercell of 88 atoms whose images lie 9.9 Å apart. There, at one mean-value k-point, away from Γ, VASP relaxed ten defect structures with PBEsol, and then, with r²SCAN, the best at each charge that the defect held. A relaxation stops, often at its first step in the second functional, once it is predicted to gain under 4 meV more in the first or 8 meV in the second, and that gain is counted. One that runs out of steps may have up to 50 meV left. The size correction (after Kumagai and Oba) uses a static permittivity of 16.7.", "Only the nearest neighbours are listed, so longer bonds may be left out.", "The remaining notes are on the crystal's structure and ground state.", "The gap in r²SCAN is typically 20 to 30% too narrow, by our tests."], "caution": "Some of these results are doubtful; see the notes after them.", "structure": {"origin_choice": 2, "cell": {"a": 9.915}, "sites": [["Y", "16c", 0, 0, 0], ["Ge", "16d", 0.5, 0.5, 0.5], ["O", "8a", 0.125, 0.125, 0.125], ["O", "48f", 0.4236, 0.125, 0.125]], "relaxed_in": "r²SCAN", "starting_structure": "a calculated one from the Materials Project"}, "values": {"host_band_gap_eV": 5.19, "stable_charges": null, "transition_levels": [{"charges": "+1/-1", "above_valence_band_eV": null, "below_conduction_band_eV": null}]}, "ground_state": {"method": "r²SCAN", "program": "our DFT code", "energy_above_hull_meV_per_atom": 0, "magnetic_order": "none"}, "notes_on_the_results": {"notes": ["VASP then ran HSE06 on four of the defect's structures and on the perfect cell, with the atoms held. Those are the states that were stable in r²SCAN or might become so, and the hybrid hasn't tested any other charge. The valence-band top is the perfect cell's highest level, moved by r²SCAN's step from its k-point to the true top, and the gap of 5.2 eV is HSE06's by our DFT code.", "As the Fermi level rises through the gap, the defect's charge seems to go from +1 to −1. (+1/−1) isn't settled: at a charge of 0, the study in r²SCAN, with self-interaction taken out, traps its electron, and the hybrid binds it less than that study does, and by under 0.6 eV if at all, on a structure from that study. Whatever that state's energy, the charges +1 and −1 cross 4.75 eV above the valence-band top and 0.44 eV below the conduction-band bottom, so the donor level is at least that deep. The charge of −1 may not be stable at all, since the state at a charge of 0 may lie lower.", "Counting from the valence-band top, the study from r²SCAN's energies, in the same gap, has (+1/0) at 4.64 eV; (0/−1) unsettled at 4.90 eV. That study's energy at a charge of 0 isn't plain r²SCAN's, whose self-interaction tends to spread a carrier. The trapped electron's energy is taken from its orbital, as calculated in the same structure without that carrier. Not all of that study's levels are settled.", "At a charge of +1, it has 6 O at 1.97 Å, where Ge had 6 O at 1.91 Å. At a charge of −1, it has 6 O at 2.10 to 2.24 Å, where Ge had 6 O at 1.91 Å.", "With self-interaction taken out, the study in r²SCAN traps an electron 0.54 eV from the conduction-band bottom, at a charge of 0. Methods can differ by half an eV or more on such a carrier, even on one structure.", "These further numbers aren't settled. A state at a charge of 0 isn't counted, since a carrier is bound less than in r²SCAN with its self-interaction taken out. If it is counted, then by HSE06's own states, at +1, 0 and −1, the metastable (+1/0) lies 0.04 eV below the conduction-band bottom.", "HSE06 often makes so wide a gap too narrow, by a few tenths of an eV or, in the widest, by over 2 eV, so levels may lie further from one edge or both than is given, and one just inside the true gap may be missed."]}, "run_times": {"this_property": ["Our DFT code, r²SCAN single point (22 atoms, 4×4×4 k-mesh): 6 s on 4 vCPUs (Intel Xeon 6975P-C).", "Our DFT code, HSE06 single point with band energies, 2 runs (22 atoms, 3×3×3 k-mesh, bands at 1 k-point): 18 to 24 s each on 16 vCPUs (AMD EPYC).", "Our DFT code, r²SCAN single point with band energies (22 atoms, 4×4×4 k-mesh, bands at 4 k-points): 7 s on 4 vCPUs (Intel Xeon 6975P-C).", "Our DFT code, r²SCAN DFPT Γ-point phonons, permittivity and Born charges with their ground state (22 atoms, 4×4×4 k-mesh, further k-points of its own for the field's response): 7.3 min on 4 vCPUs (AMD EPYC 7R43).", "pydefect, finite-size charge corrections, 16 runs: 2 to 4 s each on 4 vCPUs, summing to 41 s.", "Its runs, timed or not, include those on the perfect crystal, and the semilocal search for the defect's structures."]}}